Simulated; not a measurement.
{"formula": "Cs2LiNiF6", "space_group": "C2/m", "property": "refractive index and optical absorption", "method": {"name": "r²SCAN+U by independent particles, moved to HSE06's gap, without excitons, local fields, phonons or spin–orbit coupling", "program": "dft", "known_error": "We have no test on magnets, and in our tests on 54 other crystals with direct gaps over 1.2 eV, it missed the refractive index measured below the gap by 3% on average."}, "notes": ["The onsets share the error of HSE06's gap. In our tests on 44 magnetic insulators of 3d metals, HSE06 missed the measured gap, mostly an edge of absorption, by 0.7 eV on average, and was usually too wide.", "Coordinates of k are in the reciprocal axes of the conventional cell.", "The remaining notes are on the crystal's structure and ground state.", "In our tests on five chlorides and bromides, the gap in r²SCAN with a U was up to 1.5 eV too narrow. We have tested no fluoride, whose gap may be several eV too narrow.", "r²SCAN+U can choose the wrong magnetic order, or give one to a crystal that really has none.", "With a U, an order of the d orbitals can distort a crystal far more than it really does."], "caution": "Some of these results are doubtful; see the notes after them.", "structure": {"cell": {"a": 10.623, "b": 6.264, "c": 4.993, "beta": 90.73}, "sites": [["Cs", "4i", 0.3369, 0, 0.2357], ["Li", "2a", 0, 0, 0], ["Ni", "2c", 0, 0, 0.5], ["F", "4i", 0.1359, 0, 0.7155], ["F", "8j", 0.0711, 0.2081, 0.263]], "relaxed_in": "r²SCAN+U (U = 2.4 eV on Ni)", "starting_structure": "a calculated one, made by putting other elements into a structure from the Materials Project or the Crystallography Open Database and relaxing it with the learned potential PET-OMat"}, "values": {"refractive_index_at_long_wavelengths": 1.55, "electronic_permittivity": 2.4, "refractive_index_at_589_nm": 1.57, "refractive_index_at_589_nm_by_polarisation": {"along b": 1.55, "at 41° from a": 1.56, "at 42° from c": 1.6}, "birefringence_at_long_wavelengths": 0.052, "birefringence_at_589_nm": 0.057, "abbe_number": 39, "onset_of_direct_absorption_at_1_per_μm_eV": 4.42, "onset_above_band_gap_eV": 1.4, "onset_of_direct_absorption_at_10_per_μm_eV": 4.99, "direct_absorption_at_589_nm_per_μm": 0, "efficiency_of_an_ideal_solar_cell_0.5_μm_thick_by_direct_absorption_percent": 0.4}, "ground_state": {"method": "r²SCAN+U", "program": "dft", "energy_above_hull_meV_per_atom": 12, "magnetic_order": "ferromagnetic", "kind_of_order_is_decided_in_this_method": false}, "notes_on_the_results": {"notes": ["Every transition is moved up by 1.80 eV, which makes the least direct gap 3.03 eV, as in HSE06. That is also its band gap, to within 0.02 eV.", "The transition across r²SCAN+U's least direct gap, at the zone-boundary point k = (1, 0, 0), is forbidden or nearly so: its Kane energy 2|p|²/m is under 0.01 eV. No transition at that point up to 3.0 eV higher has a mean Kane energy of 1 eV.", "Direct absorption that is under 1 per μm, but can still matter in a thick piece, begins at the least direct gap of 3.03 eV.", "Some polarisation reaches 1 per μm at 3.13 eV, but from 3.19 to 4.26 eV none does, and only at 4.49 eV do they all. The first polarisation lies at 7° from a and the last at 41° from a, 34° apart. In between, the strongest absorption falls back to 0.00 per μm, at 3.34 eV.", "Up to 10 eV, the mean ε₂, smoothed by 0.1 eV, has 5 peaks, of which the lowest in energy and the most prominent are 0.57 at 4.9 eV, 2.1 at 6.8 eV, 1.0 at 7.9 eV and 1.3 at 8.4 eV.", "Sunlight (AM1.5G) offers 1.8 mA/cm² above the band gap of 3.02 eV, of which a film 500 nm thick on a mirror, with no reflection at its front, absorbs 0.2. With only the radiative loss of a perfect absorber with that gap, a film's efficiency would be 0.4%. That is as uncertain as the absorption near the edge.", "The shift exceeds the gap that it corrects, so the strength of the absorption near the edge is uncertain. Where that absorption is strong, the index is uncertain too, even at long wavelengths. In a magnet one shift for all transitions is crude, and those within an ion's own shell, which colour many such crystals, are missing.", "A weaker band lies below the main absorption, and the onset at 1 per μm may be either's.", "The remaining notes are on the crystal's structure and ground state.", "The crystal's relaxation began in space group P-3m1 with 10 atoms in the primitive cell, and didn't keep that symmetry.", "The magnetic order is undecided, since the lowest states are too close to rank with confidence."]}, "run_times": {"this_property": ["HSE06 single point with band energies (10 atoms, 50 k-points, bands at 4 k-points, spin-polarised): 48 s on 16 vCPUs (Intel Xeon).", "r²SCAN+U single point with independent-particle optics (10 atoms, 240 k-points, 120-point k-mesh for the optics, 81 bands, k·p interpolation between the k-points, spin-polarised): 33 s on 16 vCPUs (Intel Xeon).", "r²SCAN+U single point with independent-particle optics (10 atoms, 240 k-points, 1 k-point for the optics, 19 empty bands, spin-polarised): 28 s on 16 vCPUs (AMD EPYC).", "Together these used 29 vCPU-minutes."]}}